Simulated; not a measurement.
{"formula": "SiO2", "space_group": "Cmcm", "property": "relaxed structure and formation energy", "method": {"name": "r²SCAN", "program": "dft", "known_error": "On oxides and halides in our tests, it missed measured formation enthalpies by 0.07 eV per atom and volumes by 1% on average. Its competing phases and elements may have used any of our builds. Put on one zero, their energies agreed within 0.13 meV per atom in nine of ten, but about one magnetic run in fifty ended in another state."}, "notes": ["A learned potential took the relaxation's first steps, and DFT finished it. No distortion of lower symmetry was looked for, except any that an order of spins or orbitals brings, so the crystal may be unstable against one.", "The hull is built from a list of measured and predicted phases of these elements, in the same method. Most of those were relaxed by a learned potential and then loosely by DFT, which in a few left the potential's cell as it was.", "A label such as Si1 counts that element's sites, in the structure's order.", "A crystal with this formula and space group has been made, but this one began from another, predicted structure, and needn't have the same arrangement of atoms.", "The formation energy is relative to diamond Si and O₂ molecules.", "The gap in r²SCAN is typically 20 to 30% too narrow, by our tests."], "structure": {"cell": {"a": 7.504, "b": 16.2, "c": 5.232}, "sites": [["Si", "4c", 0, 0.0569, 0.25], ["Si", "8g", 0.2065, 0.6962, 0.25], ["O", "4a", 0, 0, 0], ["O", "4c", 0, 0.6697, 0.25], ["O", "8d", 0.25, 0.25, 0], ["O", "8g", 0.1763, 0.1134, 0.25]], "relaxed_in": "r²SCAN", "before_relaxation": {"source": "a calculated one from the Alexandria database", "space_group": "Cmcm", "cell": {"a": 7.572, "b": 16.318, "c": 5.271}, "sites": [["Si", "4c", 0, 0.057, 0.25], ["Si", "8g", 0.2063, 0.6961, 0.25], ["O", "4a", 0, 0, 0], ["O", "4c", 0, 0.6694, 0.25], ["O", "8d", 0.25, 0.25, 0], ["O", "8g", 0.1767, 0.1132, 0.25]]}}, "values": {"formation_energy_eV_per_atom": -3.0, "energy_above_hull_meV_per_atom": 22, "cohesive_energy_eV_per_atom": 6.45, "band_gap_eV": 6.18, "gap_is_direct": true, "least_direct_gap_eV": 6.18, "density_g_per_cm3": 1.88, "volume_Å3_per_atom": 17.67, "magnetic_order": "none", "dimensions_of_bonding": 3, "is_polar": false, "nearest_neighbours_Å": {"Si–O": 1.6}, "neighbours": {"Si1": "4 O (2 at 1.60 and 2 at 1.61 Å) [SiO₄ tetrahedron]", "Si2": "4 O (1 at 1.60 and 3 at 1.61 Å) [SiO₄ tetrahedron]", "O1": "2 Si at 1.60 Å (180° apart)", "O2": "2 Si at 1.61 Å (149° apart)", "O3": "2 Si at 1.61 Å (180° apart)", "O4": "2 Si at 1.60 and 1.61 Å (158° apart)"}, "shortest_distances_of_other_pairs_Å": {"Si–Si": 3.1}, "lowest_mixture_of_other_formulas": [{"formula": "Si6O13", "space_group": "C2/m", "share_of_atoms": 0.745, "formation_energy_eV_per_atom": -2.693, "structure_is_from": "the Materials Project"}, {"formula": "Si5O8", "space_group": "P1", "share_of_atoms": 0.255, "formation_energy_eV_per_atom": -2.453, "structure_is_from": "the Materials Project"}], "energy_above_that_mixture_meV_per_atom": -368}, "measured": ["Measured on SiO2 (quartz, P3121): band gap 9.0 eV (approximate).", "Measured on SiO2 (amorphous, fused silica): band gap 9.0 eV (298 K).", "Measured on SiO2 (phase not stated): band gap 9.0 eV (300 K).", "Measured on SiO2 (quartz, P3121): cohesive energy 446 kcal/mol, or 6.45 eV per atom (298 K).", "Measured on SiO2 (phase not stated): cohesive energy 424 kcal/mol.", "Measured on SiO2 (α-quartz, P3121): cohesive energy 1857 kJ/mol (298 K, atomisation enthalpy at 25 °C).", "Measured on SiO2 (hexagonal quartz-like): density 2.65 g/cm³.", "Measured on SiO2 (α-tridymite): density 2.26 g/cm³.", "Measured on SiO2 (alpha, P3121): formation enthalpy -910.94 kJ/mol (298 K).", "Measured on SiO2 (alpha quartz, P3121): formation enthalpy -910.94 kJ/mol.", "Measured on SiO2 (P3221): formation enthalpy -910.6 kJ/mol (298.15 K, CODATA key value).", "Measured on SiO2 (P42/mnm): optical gap 8.75 eV (single crystal, 290 K, optical absorption threshold).", "Measured on SiO2 (P3221): volume 12.57 Å³/atom (diffraction).", "Measured on SiO2 (P3121): volume 12.58 Å³/atom (diffraction).", "Measured on SiO2 (P3221): volume 12.56 Å³/atom (298 K, diffraction)."], "notes_on_the_results": {"notes": ["Through its 4 O, each Si shares corners with 4 Si (Si–O–Si 149 to 180°).", "The crystal lies 22 meV per atom above another structure of this formula, a measured one (COD 9005017) in space group P3_221. That structure has a formation energy of −3.021 eV per atom and 12.6 Å³ per atom, and is listed with 9 atoms in its primitive cell. On its own mesh of k-points, that structure's gap is 6.6 eV in r²SCAN.", "No moments survive from a start with parallel spins.", "The band gap is direct, at Γ."]}, "run_times": {"relaxation_and_ground_state": ["The learned potential PET-MAD, first guess at the structure, which DFT may not use (18 atoms): 11 s on 4 vCPUs (AMD EPYC).", "r²SCAN single point, 2 runs (18 atoms): 18 s (120 k-points) and 26 s (32 k-points, spin-polarised) on 4 vCPUs (Intel Xeon).", "r²SCAN relaxation (18 atoms, 32 k-points, 4 steps): 14 s on 4 vCPUs (Intel Xeon).", "r²SCAN single point with band energies (18 atoms, 32 k-points, bands at 63 k-points): 11 s on 16 vCPUs (Intel Xeon).", "r²SCAN single point with band energies (18 atoms, 32 k-points, bands at 19 k-points): 28 s on 4 vCPUs (Intel Xeon).", "Together these used 9.4 vCPU-minutes."]}}